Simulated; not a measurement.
{"case": "Ga in place of Si at the interface of TiN(001) on Si(001)", "method": "The results below are calculated by density functional theory, and not measured. Each follows the name of its functional. The learned potential PET-MAD relaxed 184 starting structures. From its lowest, undistorted sites and displacements of the best, r²SCAN in our DFT code (PAW, 500 eV, Gaussian smearing of 0.1 eV) relaxed 23 to 0.02 eV/Å on a shifted 3×3 k-mesh, and gave the listed sites' values on 5×5. The slab has a dipole correction. Its two ends are held, at the distance that PET-MAD's relaxation or else the clean cell gave, unless r²SCAN's stress across it was over 0.3 GPa and so reset that. HSE06, also in our DFT code, ran on the whole cell at r²SCAN's structures. Its value is its difference from r²SCAN on 2×2, added to r²SCAN's. Taking that on 2×2 with another shift instead moves the energies and shifts that are given by up to 0.04 eV. For 3 of HSE06's sites our DFT code warned that a state with a gap or unpaired electrons might lie lower, which wasn't pursued. Band edges are the bulk crystal's in the same functional, placed in the cell by the potential at its atoms. For the lower density, only each region's lowest site, and any undistorted rival of a distorted one, were relaxed again by r²SCAN in a wider cell, with spin where they had it and values on 3×3. The meshes leave a change of under about 0.03 eV between the densities unresolved. A site has spin only where a moment is given. Nothing has spin–orbit coupling.", "check_against_measurements": "This method failed its check against measurements: r²SCAN missed 14 segregation and partition energies at silicides and germanides by 0.46 eV (root mean square), against 0.28 eV for guessing zero, though nearly all of those rest on one study each and about half weren't at equilibrium. Its shifts at the lowest site missed 22 measured changes in the effective barrier, mostly at unknown densities of dopant, by 0.26 eV, against 0.29 eV for guessing no change, and had the right sign for only 11 of the 15 that were 0.1 eV or more. No measurement tested the segregation energy from the semiconductor's interior, which site is lowest, the barriers themselves, or any value in HSE06 or at the lower density.", "numerical_checks": "In 24 cases at contacts, r²SCAN single points in VASP came within 0.08 eV of our DFT code's for one segregation energy each and any shift, and a finer k-mesh moved those by up to 0.04 eV. A longer search found no lower site for that energy but for a form of Se in Si that only a dense sheet can take. A slab thinner by a fifth moved four dopants' energies at one contact by up to 0.07 eV from the semiconductor's interior and 0.13 eV from the metal's.", "limits": "This is one ordered interface at 0 K, with one dopant atom in each cell. It has no steps, dislocations, vacancies, clusters or second phases, which can dominate a real sample, and nothing tests whether so much of the dopant would dissolve.", "interface": "Calculated figures here are r²SCAN's, unless another method is named. TiN (rock salt, space group Fm-3m, with a = 4.23 Å before straining) is laid with its (001) face on Si(001), and its [1 0 0] direction along the semiconductor's [3 1 0]. The semiconductor has r²SCAN's own lattice, and the contact is strained to fit it, by +1.7% both along that direction and across it. That leaves it under a mean tension of 7.1 GPa, which a relaxed film lacks. That stress lowers a dopant's energy inside the contact by about 0.22 eV for each 5 Å³ that it adds, and does the opposite for one that shrinks the crystal. This orientation was picked because it fits a small cell, and needn't be the one in which a real film grows. The Si ends in a plane of 5 Si, with 2 bonds between those atoms. The next plane has 8 Ti and 8 N, and the one over it 8 Ti and 8 N. The bonds from the semiconductor to the contact, up to 1.2 times the sum of the covalent radii, are 6 Si–Ti of 2.56 to 2.91 Å and 2 Si–N of 1.84 to 1.86 Å. The slab has 30 Å of the semiconductor under 15 Å of the contact. The contact's far face is held on the strained crystal's sites, and is bare. Hydrogen closes every bond of the semiconductor's far face. The learned potential PET-MAD searched over where the contact begins and how the two lie, and r²SCAN relaxed 2 of its lowest structures. The lowest of those was taken. Short anneals with that potential then found no lower arrangement of the same atoms, and in r²SCAN another is only 0.18 eV higher. The search may have missed a lower structure, and kept only abrupt ones, so any mixing or further reaction of the two crystals is left out. The structure wasn't compared with a measured one.", "definitions": "The segregation energy is that of the cell with Ga on the lowest site found at the interface, less that with it on the lowest found in one side's interior, both in place of Si. It is negative where the dopant prefers the interface, which reaches from about 4.0 Å under the boundary to 4.3 Å over it. The boundary is the height at which Si, below, meets TiN. The energies in sites count from that lowest site at the interface. Every cell is neutral and has one dopant, so in an interior too the dopants form a sheet. Its carriers can pass to the other side, 1 to 2 nm away, so that reference isn't a bulk crystal's at a set Fermi level. The shift is the doped cell's barrier for electrons less the clean cell's, from the electrostatic potential at the deep atoms of each side, so that it includes any band bending in the first 1 to 2 nm. The barrier for holes changes by as much the other way. A barrier lies between the Fermi level and a band edge of bulk Si, and is negative where the Fermi level is in that band. Ga was also tried as an interstitial, with DFT only where the potential put that near the lowest. Sites that replace different atoms are compared at the chemical potentials that the crystals Si and TiN set. It wasn't tried in place of Ti or N, where it may lie lower.", "warnings": ["HSE06 had a coarse k-mesh here, on which other contacts' shifts were up to about 0.1 eV off.", "Some of these results are doubtful; see the notes after them."], "dopant_density_in_1e14_per_cm2": 1.35, "segregation_energy_eV": {"from the interior of Si": {"r2SCAN": -1.21, "HSE06": -1.45}}, "electron_barrier_shift_eV": {"r2SCAN": 0.12, "HSE06": 0.15}, "lowest_site_at_the_interface": {"relaxed_in": "r2SCAN", "place": "the first atomic layer of Si", "sort": "in place of Si", "height_over_the_boundary_A": -1.1, "neighbours": "1 N at 2.15 Å, 3 Si at 2.43 to 2.74 Å and 3 Ti at 2.81 to 3.36 Å", "replaces_atom": 105}, "barriers_eV": {"r2SCAN": {"clean": {"for electrons": 0.54, "for holes": 0.24}, "doped": {"for electrons": 0.66, "for holes": 0.12}}, "HSE06": {"clean": {"for electrons": 0.68, "for holes": 0.47}, "doped": {"for electrons": 0.83, "for holes": 0.32}}}, "at_a_lower_density_in_r2SCAN": {"dopant_density_in_1e14_per_cm2": 0.67, "segregation_energy_eV": {"from the interior of Si": -1.19}, "electron_barrier_shift_eV": 0.06, "neighbours_at_the_interface": "1 N at 2.14 Å, 3 Si at 2.43 to 2.73 Å and 3 Ti at 2.81 to 3.34 Å"}, "sites": [{"relaxed_in": "r2SCAN", "place": "the interior of Si", "sort": "in place of Si", "height_over_the_boundary_A": -16.0, "neighbours": "4 Si at 2.39 Å", "replaces_atom": 54, "counts_as_the_interface": false, "energy_eV": {"r2SCAN": 1.21, "HSE06": 1.45}, "raises_the_upper_ends_levels_against_the_lowers_by_eV": {"r2SCAN": -0.26}}, {"relaxed_in": "r2SCAN", "place": "the seventh atomic layer of Si", "sort": "in place of Si", "height_over_the_boundary_A": -9.2, "neighbours": "4 Si at 2.38 to 2.39 Å", "replaces_atom": 79, "counts_as_the_interface": false, "energy_eV": {"r2SCAN": 1.16}, "raises_the_upper_ends_levels_against_the_lowers_by_eV": {"r2SCAN": -0.22}}, {"relaxed_in": "r2SCAN", "place": "the third atomic layer of Si", "sort": "in place of Si", "height_over_the_boundary_A": -3.5, "neighbours": "4 Si at 2.41 to 2.43 Å", "replaces_atom": 123, "counts_as_the_interface": true, "energy_eV": {"r2SCAN": 0.69, "HSE06": 0.8}, "electron_barrier_shift_eV": {"r2SCAN": 0.25, "HSE06": 0.4}}, {"relaxed_in": "r2SCAN", "place": "the second atomic layer of Si", "sort": "in place of Si", "height_over_the_boundary_A": -2.3, "neighbours": "4 Si at 2.41 to 2.44 Å", "replaces_atom": 109, "counts_as_the_interface": true, "energy_eV": {"r2SCAN": 0.44}, "electron_barrier_shift_eV": {"r2SCAN": 0.21}}, {"relaxed_in": "r2SCAN", "place": "the second atomic layer of Si", "sort": "in place of Si", "height_over_the_boundary_A": -2.2, "neighbours": "4 Si at 2.37 to 2.53 Å and 1 Ti at 3.42 Å", "replaces_atom": 114, "counts_as_the_interface": true, "energy_eV": {"r2SCAN": 0.57}, "electron_barrier_shift_eV": {"r2SCAN": 0.21}}, {"relaxed_in": "r2SCAN", "place": "the first atomic layer of Si", "sort": "in place of Si", "height_over_the_boundary_A": -1.3, "neighbours": "3 Si at 2.35 to 2.70 Å and 2 Ti at 2.79 to 3.11 Å", "replaces_atom": 120, "counts_as_the_interface": true, "energy_eV": {"r2SCAN": 0.36}, "electron_barrier_shift_eV": {"r2SCAN": 0.06}}, {"relaxed_in": "r2SCAN", "place": "the first atomic layer of Si", "sort": "in place of Si", "height_over_the_boundary_A": -1.1, "neighbours": "1 N at 2.15 Å, 3 Si at 2.43 to 2.74 Å and 3 Ti at 2.81 to 3.36 Å", "replaces_atom": 105, "counts_as_the_interface": true, "energy_eV": {"r2SCAN": 0.0, "HSE06": 0.0}, "electron_barrier_shift_eV": {"r2SCAN": 0.12, "HSE06": 0.15}}], "change_in_an_electrons_potential_energy": {"about": "In r²SCAN, with the dopant on that lowest site: the median over the other atoms in slices of 4 Å, against the deep atoms of Si.", "height_over_the_boundary_A": [-30, -26, -21, -18, -15, -11, -6, -3, 2, 6, 11, 15], "eV": [0.0, 0.0, 0.0, 0.0, 0.0, 0.0, 0.01, 0.01, -0.12, -0.12, -0.12, -0.12]}, "structures": {"about": "Cartesian positions in Å, both relaxed in r²SCAN. The doped one has the lowest site at the interface, and began from PET-MAD's relaxed structure. Atoms count from 1.", "cell": [[3.8496, 7.6993, 0.0], [-7.6993, 3.8496, 0.0], [0.0, 0.0, 61.0836]], "boundary_z": 38.74, "held_atoms": [1, 2, 9, 10, 17, 18, 25, 26, 33, 34, 41, 42, 43, 44, 45, 46, 47, 48, 49, 50, 180, 181, 182, 183, 190, 191, 192, 193, 200, 201, 202, 203, 210, 211, 212, 213, 220, 221, 222, 223, 230, 231, 232, 233, 240, 241, 242, 243, 250, 251, 252, 253], "clean": ["Si 1.914 4.133 7.873", "Si -3.861 3.785 9.159", "Si -3.861 5.714 10.517", "Si -1.936 1.902 11.876", "Si -1.936 3.827 13.236", "Si -3.861 11.524 14.596", "Si -0.011 1.899 15.957", "Si -1.936 9.599 17.317", "Si 1.914 7.982 7.873", "Si -3.861 7.634 9.159", "Si -3.861 9.564 10.517", "Si -1.936 5.752 11.876", "Si -1.936 7.677 13.236", "Si -0.011 3.824 14.596", "Si -0.011 5.749 15.957", "Si -5.786 5.750 17.317", "Si -1.936 4.133 7.873", "Si -3.861 11.484 9.159", "Si -0.011 1.864 10.517", "Si -1.936 9.601 11.876", "Si -5.786 3.827 13.236", "Si -0.011 7.674 14.596", "Si -0.011 9.599 15.957", "Si 1.914 5.750 17.317", "Si -1.936 7.982 7.873", "Si -0.011 3.785 9.159", "Si -0.011 5.714 10.518", "Si -5.786 5.752 11.876", "Si 1.914 3.827 13.236", "Si -3.861 3.824 14.596", "Si -3.861 5.749 15.957", "Si -1.936 1.900 17.317", "Si -5.786 4.133 7.873", "Si -0.011 7.634 9.159", "Si -0.011 9.563 10.517", "Si 1.914 5.752 11.876", "Si 1.914 7.677 13.236", "Si -3.861 7.674 14.596", "Si -3.861 9.599 15.957", "Si -1.936 5.750 17.317", "H 1.915 5.606 7.671", "H -5.786 7.416 6.500", "H -1.936 1.756 7.670", "H 1.914 7.415 6.500", "H -1.935 3.566 6.500", "H -1.937 5.606 7.671", "H -1.935 9.455 7.669", "H -1.936 7.415 6.500", "H -5.785 5.606 7.670", "H -5.785 3.566 6.500", "Si -5.786 3.825 18.677", "Si -0.011 7.674 20.039", "Si -0.011 9.599 21.399", "Si 1.915 5.751 22.760", "Si 1.915 7.676 24.121", "Si -3.861 7.675 25.482", "Si -3.862 9.599 26.844", "Si -1.931 5.741 28.196", "Si -1.934 7.659 29.558", "Si -0.016 3.816 30.934", "Si 1.914 3.825 18.678", "Si -3.861 3.825 20.038", "Si -3.861 5.749 21.398", "Si -1.936 1.901 22.760", "Si -1.936 3.825 24.122", "Si -3.859 11.525 25.483", "Si -0.005 1.902 26.842", "Si -1.939 9.595 28.207", "Si -5.783 3.824 29.566", "Si -0.009 7.675 30.918", "Si 1.913 7.675 18.677", "Si -3.861 7.674 20.038", "Si -3.861 9.600 21.397", "Si -1.937 5.749 22.760", "Si -1.938 7.676 24.118", "Si -0.008 3.824 25.478", "Si -0.011 5.751 26.834", "Si -5.781 5.755 28.209", "Si 1.908 3.840 29.565", "Si -3.853 3.817 30.923", "Si -1.936 3.825 18.677", "Si 3.838 7.675 20.037", "Si -0.012 1.901 21.398", "Si -1.937 9.600 22.758", "Si -5.787 3.825 24.118", "Si -0.014 7.677 25.477", "Si -0.017 9.600 26.839", "Si 1.908 5.758 28.200", "Si 1.912 7.689 29.554", "Si -3.861 7.680 30.913", "Si -1.936 7.675 18.678", "Si -0.011 3.826 20.038", "Si -0.011 5.750 21.400", "Si -5.786 5.750 22.758", "Si -5.783 7.674 24.118", "Si -3.864 3.826 25.480", "Si -3.860 5.749 26.842", "Si -1.937 1.904 28.191", "Si -1.932 3.818 29.560", "Si 3.833 7.691 30.916", "Si -0.006 5.750 32.273", "Si -5.789 5.695 33.697", "Si -5.741 7.621 35.017", "Si -3.733 3.901 36.482", "Si -2.963 5.871 37.786", "Si -0.008 9.591 32.292", "Si 1.953 5.672 33.599", "Si 1.962 7.546 34.968", "Si -3.819 7.685 36.459", "Si -4.519 9.461 37.886", "Si -3.897 5.752 32.265", "Si -1.945 1.863 33.666", "Si -1.974 3.901 34.882", "Si 3.793 7.596 36.510", "Si -0.721 1.951 37.392", "Si -3.832 9.616 32.261", "Si -1.969 5.829 33.581", "Si -1.963 7.769 34.954", "Si -0.063 3.838 36.191", "Si -0.361 5.757 37.490", "Si -0.013 1.894 32.314", "Si -1.927 9.694 33.662", "Si -5.761 3.837 35.187", "Si -0.009 7.681 36.215", "Si -3.103 1.850 37.394", "Ti -3.265 11.116 39.940", "N -3.273 6.156 39.576", "Ti -4.254 9.092 41.889", "N -4.216 4.264 41.935", "Ti -5.172 7.151 44.004", "N -1.339 10.040 44.079", "Ti -2.174 8.205 39.939", "N -2.282 3.321 39.925", "Ti -3.243 6.187 41.915", "N 0.590 9.084 41.991", "Ti -4.233 4.269 44.041", "N -0.373 7.150 44.073", "Ti 0.635 9.079 39.910", "N 0.604 4.201 39.901", "Ti -0.355 7.158 41.972", "N -0.377 2.329 41.990", "Ti -1.345 5.231 44.060", "N 2.508 8.107 44.085", "Ti 1.414 6.198 39.751", "N -6.136 5.215 39.842", "Ti 0.592 4.277 41.978", "N -3.269 11.005 41.937", "Ti -0.367 2.331 44.083", "N -4.231 9.076 44.028", "Ti -5.302 7.080 39.928", "N -1.349 10.057 39.869", "Ti -6.168 5.240 41.971", "N -2.304 8.118 41.919", "Ti -3.266 10.995 44.045", "N -3.260 6.191 44.039", "Ti -4.230 4.161 39.938", "N -0.396 7.240 39.908", "Ti -1.325 10.029 41.971", "N -1.330 5.224 41.949", "Ti -2.305 8.112 44.018", "N -2.299 3.304 44.088", "Ti -1.272 5.145 39.907", "N 2.490 8.087 39.914", "Ti -2.272 3.283 42.001", "N 1.547 6.181 41.914", "Ti 0.589 9.085 44.088", "N 0.589 4.263 44.076", "Ti -0.381 2.341 39.912", "N -4.165 9.104 39.673", "Ti 2.481 8.090 41.983", "N -5.184 7.148 41.913", "Ti 1.546 6.180 44.089", "N -6.149 5.225 44.077", "Ti -6.142 5.226 46.181", "N -2.302 8.113 46.146", "Ti -3.265 11.001 48.260", "N -3.265 6.190 48.271", "Ti -4.226 9.077 50.367", "N -4.226 4.264 50.373", "Ti -5.188 7.151 52.482", "N -1.338 10.038 52.482", "Ti -6.150 5.226 54.584", "N -2.300 8.113 54.584", "Ti -1.346 10.042 46.184", "N -1.339 5.227 46.161", "Ti -2.299 8.114 48.263", "N -2.303 3.304 48.284", "Ti -3.263 6.188 50.359", "N 0.586 9.075 50.373", "Ti -4.225 4.263 52.482", "N -0.376 7.151 52.482", "Ti -1.338 10.038 54.584", "N -1.338 5.226 54.584", "Ti -2.306 3.307 46.174", "N 1.550 6.188 46.165", "Ti 0.587 9.073 48.261", "N 0.589 4.264 48.280", "Ti -0.374 7.151 50.381", "N -0.375 2.339 50.373", "Ti -1.338 5.226 52.482", "N 2.512 8.113 52.482", "Ti -2.300 3.301 54.584", "N 1.549 6.188 54.584", "Ti 2.517 8.108 46.173", "N -5.186 7.152 46.142", "Ti 1.548 6.187 48.251", "N -6.147 5.226 48.279", "Ti 0.587 4.264 50.379", "N -3.262 11.000 50.373", "Ti -0.376 2.339 52.482", "N -4.225 9.076 52.482", "Ti 2.512 8.113 54.584", "N -5.188 7.151 54.584", "Ti -4.223 9.068 46.177", "N -4.225 4.265 46.152", "Ti -5.189 7.150 48.266", "N -1.340 10.038 48.279", "Ti -6.152 5.225 50.368", "N -2.301 8.113 50.373", "Ti -3.263 11.000 52.482", "N -3.263 6.188 52.482", "Ti -4.225 9.076 54.584", "N -4.225 4.264 54.584", "Ti -3.266 6.192 46.184", "N 0.586 9.075 46.175", "Ti -4.225 4.263 48.262", "N -0.379 7.150 48.282", "Ti -1.337 10.037 50.367", "N -1.339 5.226 50.372", "Ti -2.300 8.113 52.482", "N -2.300 3.301 52.482", "Ti -3.263 6.188 54.584", "N 0.587 9.076 54.584", "Ti -0.383 7.153 46.168", "N -0.375 2.338 46.175", "Ti -1.338 5.227 48.262", "N 2.513 8.112 48.284", "Ti -2.300 3.300 50.382", "N 1.549 6.188 50.369", "Ti 0.587 9.076 52.482", "N 0.587 4.263 52.482", "Ti -0.376 7.151 54.584", "N -0.376 2.339 54.584", "Ti 0.592 4.261 46.172", "N -3.265 10.998 46.151", "Ti -0.376 2.342 48.261", "N -4.224 9.073 48.274", "Ti 2.510 8.113 50.382", "N -5.187 7.150 50.374", "Ti 1.549 6.188 52.482", "N -6.150 5.226 52.482", "Ti 0.587 4.264 54.584", "N -3.263 11.000 54.584"], "doped": ["Si 1.914 4.133 7.814", "Si -3.861 3.785 9.100", "Si -3.860 5.713 10.460", "Si -1.935 1.899 11.820", "Si -1.934 3.823 13.181", "Si -3.859 11.517 14.542", "Si -0.009 1.892 15.904", "Si -1.934 9.590 17.266", "Si 1.914 7.982 7.814", "Si -3.861 7.634 9.100", "Si -3.860 9.563 10.460", "Si -1.935 5.748 11.820", "Si -1.934 7.673 13.181", "Si -0.009 3.818 14.543", "Si -0.009 5.742 15.904", "Si -5.783 5.741 17.266", "Si -1.936 4.133 7.814", "Si -3.861 11.484 9.100", "Si -0.010 1.864 10.460", "Si -1.935 9.598 11.820", "Si -5.784 3.823 13.181", "Si -0.009 7.668 14.543", "Si -0.009 9.592 15.904", "Si 1.916 5.740 17.266", "Si -1.936 7.982 7.814", "Si -0.011 3.785 9.100", "Si -0.010 5.713 10.460", "Si -5.785 5.748 11.820", "Si 1.915 3.823 13.181", "Si -3.859 3.818 14.542", "Si -3.859 5.742 15.904", "Si -1.934 1.891 17.265", "Si -5.786 4.133 7.814", "Si -0.011 7.634 9.100", "Si -0.010 9.563 10.460", "Si 1.915 5.748 11.820", "Si 1.915 7.673 13.181", "Si -3.859 7.668 14.542", "Si -3.859 9.592 15.904", "Si -1.934 5.741 17.266", "H 1.915 5.606 7.612", "H -5.786 7.416 6.441", "H -1.936 1.756 7.610", "H 1.914 7.415 6.441", "H -1.935 3.566 6.441", "H -1.937 5.606 7.612", "H -1.935 9.455 7.610", "H -1.936 7.415 6.441", "H -5.785 5.606 7.611", "H -5.785 3.566 6.441", "Si -5.783 3.815 18.627", "Si -0.008 7.662 19.989", "Si -0.008 9.587 21.350", "Si 1.918 5.736 22.713", "Si 1.919 7.660 24.075", "Si -3.856 7.657 25.437", "Si -3.858 9.581 26.800", "Si -1.925 5.721 28.153", "Si -1.929 7.638 29.517", "Si -0.012 3.797 30.896", "Si 1.917 3.815 18.627", "Si -3.857 3.812 19.988", "Si -3.857 5.736 21.350", "Si -1.932 1.886 22.713", "Si -1.933 3.809 24.076", "Si -3.855 11.507 25.437", "Si -0.002 1.883 26.797", "Si -1.934 9.575 28.163", "Si -5.777 3.802 29.523", "Si -0.005 7.654 30.880", "Si 1.916 7.665 18.627", "Si -3.858 7.662 19.989", "Si -3.858 9.587 21.349", "Si -1.933 5.734 22.713", "Si -1.934 7.660 24.072", "Si -0.003 3.806 25.433", "Si -0.005 5.732 26.790", "Si -5.778 5.734 28.166", "Si 1.910 3.818 29.524", "Si -3.845 3.794 30.881", "Si -1.933 3.815 18.627", "Si 3.841 7.663 19.988", "Si -0.008 1.888 21.350", "Si -1.933 9.585 22.711", "Si -5.783 3.810 24.072", "Si -0.009 7.659 25.432", "Si -0.012 9.581 26.795", "Si 1.913 5.737 28.157", "Si 1.916 7.666 29.514", "Si -3.858 7.650 30.870", "Si -1.933 7.665 18.627", "Si -0.008 3.814 19.989", "Si -0.008 5.737 21.352", "Si -5.782 5.735 22.711", "Si -5.779 7.659 24.072", "Si -3.860 3.808 25.436", "Si -3.856 5.732 26.800", "Si -1.932 1.882 28.149", "Si -1.926 3.797 29.518", "Si 3.840 7.664 30.874", "Si -0.011 5.732 32.241", "Si -5.780 5.665 33.658", "Si -5.741 7.598 34.968", "Si -3.764 3.801 36.426", "Ga -2.954 5.808 37.662", "Si 0.003 9.572 32.253", "Si 1.953 5.648 33.552", "Si 1.963 7.526 34.919", "Si -3.853 7.700 36.425", "Si -4.528 9.472 37.858", "Si -3.888 5.723 32.230", "Si -1.927 1.846 33.625", "Si -1.974 3.870 34.866", "Si 3.788 7.585 36.473", "Si -0.721 1.927 37.375", "Si -3.830 9.584 32.214", "Si -1.970 5.804 33.565", "Si -1.973 7.753 34.937", "Si -0.044 3.808 36.169", "Si -0.225 5.716 37.495", "Si -0.001 1.869 32.270", "Si -1.925 9.656 33.612", "Si -5.771 3.790 35.133", "Si 0.002 7.624 36.180", "Si -3.104 1.787 37.364", "Ti -3.242 11.116 39.930", "N -3.282 6.176 39.758", "Ti -4.263 9.102 41.878", "N -4.217 4.269 41.935", "Ti -5.172 7.154 44.013", "N -1.339 10.044 44.076", "Ti -2.196 8.167 39.937", "N -2.286 3.326 39.919", "Ti -3.238 6.195 41.923", "N 0.587 9.089 41.980", "Ti -4.234 4.269 44.045", "N -0.375 7.155 44.069", "Ti 0.609 9.092 39.896", "N 0.607 4.200 39.902", "Ti -0.347 7.155 41.968", "N -0.378 2.334 41.977", "Ti -1.348 5.235 44.070", "N 2.509 8.111 44.077", "Ti 1.418 6.190 39.753", "N -6.136 5.222 39.847", "Ti 0.583 4.286 41.964", "N -3.269 11.009 41.928", "Ti -0.369 2.335 44.079", "N -4.230 9.080 44.027", "Ti -5.251 7.058 39.932", "N -1.353 10.060 39.863", "Ti -6.173 5.245 41.967", "N -2.304 8.124 41.921", "Ti -3.267 10.998 44.036", "N -3.262 6.193 44.049", "Ti -4.211 4.194 39.934", "N -0.400 7.236 39.908", "Ti -1.330 10.025 41.967", "N -1.332 5.229 41.948", "Ti -2.308 8.122 44.024", "N -2.300 3.307 44.085", "Ti -1.326 5.196 39.874", "N 2.490 8.089 39.913", "Ti -2.269 3.289 41.993", "N 1.542 6.185 41.917", "Ti 0.587 9.088 44.080", "N 0.588 4.266 44.067", "Ti -0.384 2.371 39.894", "N -4.179 9.116 39.651", "Ti 2.478 8.100 41.963", "N -5.185 7.152 41.917", "Ti 1.549 6.182 44.087", "N -6.150 5.228 44.075", "Ti -6.144 5.227 46.180", "N -2.302 8.116 46.148", "Ti -3.264 11.001 48.261", "N -3.265 6.192 48.272", "Ti -4.226 9.078 50.365", "N -4.226 4.265 50.373", "Ti -5.188 7.151 52.482", "N -1.338 10.038 52.482", "Ti -6.150 5.226 54.584", "N -2.300 8.113 54.584", "Ti -1.346 10.044 46.179", "N -1.340 5.229 46.163", "Ti -2.300 8.114 48.261", "N -2.302 3.303 48.282", "Ti -3.262 6.188 50.366", "N 0.586 9.076 50.373", "Ti -4.225 4.263 52.482", "N -0.376 7.151 52.482", "Ti -1.338 10.038 54.584", "N -1.338 5.226 54.584", "Ti -2.307 3.307 46.172", "N 1.550 6.191 46.163", "Ti 0.585 9.074 48.262", "N 0.589 4.265 48.280", "Ti -0.374 7.152 50.381", "N -0.375 2.340 50.372", "Ti -1.338 5.226 52.482", "N 2.512 8.113 52.482", "Ti -2.300 3.301 54.584", "N 1.549 6.188 54.584", "Ti 2.518 8.112 46.171", "N -5.187 7.155 46.144", "Ti 1.547 6.188 48.247", "N -6.149 5.228 48.277", "Ti 0.586 4.266 50.380", "N -3.262 11.001 50.373", "Ti -0.376 2.339 52.482", "N -4.225 9.076 52.482", "Ti 2.512 8.113 54.584", "N -5.188 7.151 54.584", "Ti -4.224 9.074 46.177", "N -4.226 4.267 46.152", "Ti -5.188 7.152 48.264", "N -1.341 10.039 48.277", "Ti -6.152 5.226 50.366", "N -2.301 8.114 50.372", "Ti -3.263 11.000 52.482", "N -3.263 6.188 52.482", "Ti -4.225 9.076 54.584", "N -4.225 4.264 54.584", "Ti -3.267 6.194 46.175", "N 0.586 9.077 46.172", "Ti -4.225 4.267 48.261", "N -0.378 7.152 48.280", "Ti -1.337 10.038 50.366", "N -1.339 5.227 50.370", "Ti -2.300 8.113 52.482", "N -2.300 3.301 52.482", "Ti -3.263 6.188 54.584", "N 0.587 9.076 54.584", "Ti -0.382 7.157 46.165", "N -0.376 2.340 46.171", "Ti -1.339 5.230 48.257", "N 2.513 8.114 48.282", "Ti -2.300 3.301 50.380", "N 1.549 6.189 50.367", "Ti 0.587 9.076 52.482", "N 0.587 4.263 52.482", "Ti -0.376 7.151 54.584", "N -0.376 2.339 54.584", "Ti 0.590 4.262 46.165", "N -3.266 11.001 46.148", "Ti -0.375 2.345 48.259", "N -4.224 9.076 48.273", "Ti 2.509 8.113 50.379", "N -5.188 7.151 50.373", "Ti 1.549 6.188 52.482", "N -6.150 5.226 52.482", "Ti 0.587 4.264 54.584", "N -3.263 11.000 54.584"]}, "notes_on_the_results": {"warnings": ["On some of the other sites r²SCAN's Fermi level reaches a band edge, which limits their shifts."]}, "run_times": ["r²SCAN relaxation in our DFT code, 24 runs (253 atoms): 627 to 993 s each on 16 vCPUs (AMD EPYC).", "search of the dopant's sites with the learned potential PET-MAD (253 atoms): 946 s on 16 vCPUs (AMD EPYC).", "r²SCAN single point in our DFT code, 14 runs (253 to 506 atoms): 333 to 1,232 s each on 32 vCPUs (AMD EPYC).", "HSE06 single point in our DFT code, 8 runs (253 atoms): 277 to 466 s each on 32 vCPUs (AMD EPYC).", "r²SCAN single point in our DFT code, 8 runs (253 atoms): 149 to 192 s each on 16 vCPUs (AMD EPYC).", "r²SCAN relaxation in our DFT code, 3 runs (506 atoms): 779 to 949 s each on 32 vCPUs (AMD EPYC).", "r²SCAN band edges of a bulk crystal in our DFT code, 2 runs (2 atoms): 5 s each on 16 vCPUs (AMD EPYC).", "HSE06 band edges of a bulk crystal in our DFT code (2 atoms): 7 s on 16 vCPUs (AMD EPYC)."]}